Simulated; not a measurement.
{"formula": "Fe2Ta2O7", "space_group": "C2/m", "property": "relaxed structure and formation energy", "method": {"name": "r²SCAN+U (U = 2.5 eV on Fe)", "program": "dft", "known_error": "On oxides and halides with a U in our tests, it missed measured formation enthalpies by 0.03 eV per atom and volumes by 1% on average. Its competing phases and elements may have used any of our builds. Put on one zero, their energies agreed within 0.13 meV per atom in nine of ten, but about one magnetic run in fifty ended in another state."}, "notes": ["A learned potential took the relaxation's first steps, and DFT finished it. No distortion of lower symmetry was looked for, except any that an order of spins or orbitals brings, so the crystal may be unstable against one.", "The values with spin–orbit coupling rest on a further run, with no atom moved and the spins started along c. All the others leave it out.", "The hull is built from a list of measured and predicted phases of these elements, in the same method. Most of those were relaxed by a learned potential and then loosely by DFT, which in a few left the potential's cell as it was.", "The energies of the metals with a U, and of O₂, F₂ and Cl₂, each have a shift that is fitted to measured formation enthalpies.", "A label such as O1 counts that element's sites, in the structure's order.", "The formation energy is relative to Fe's fitted energy, bcc Ta and O₂'s fitted energy.", "Our list of phases has no other structure of this formula, so none was compared.", "Its gap is called direct or indirect in the zone of the magnetic cell, which is twice as large as the crystal's primitive cell and folds its bands.", "In our tests on oxides, the gap in r²SCAN with a U missed measured ones by 0.5 eV on average, and was about as often too wide as too narrow.", "r²SCAN+U can choose the wrong magnetic order, or give one to a crystal that really has none."], "caution": "Some of these results are doubtful; see the notes after them.", "structure": {"cell": {"a": 6.547, "b": 8.994, "c": 5.28, "beta": 99.46}, "sites": [["Fe", "4g", 0, 0.3075, 0], ["Ta", "4i", 0.2593, 0, 0.3881], ["O", "2c", 0, 0, 0.5], ["O", "4i", 0.4333, 0, 0.7202], ["O", "8j", 0.2309, 0.1725, 0.1962]], "relaxed_in": "r²SCAN+U (U = 2.5 eV on Fe)", "before_relaxation": {"source": "a calculated one from the Alexandria database", "space_group": "C2/m", "cell": {"a": 6.575, "b": 9.171, "c": 5.358, "beta": 99.44}, "sites": [["Fe", "4g", 0, 0.3083, 0], ["Ta", "4i", 0.2592, 0, 0.3855], ["O", "2c", 0, 0, 0.5], ["O", "4i", 0.432, 0, 0.7183], ["O", "8j", 0.2292, 0.1705, 0.1939]]}}, "values": {"formation_energy_eV_per_atom": -2.525, "energy_above_hull_meV_per_atom": 84, "band_gap_eV": 2.46, "gap_is_direct": false, "least_direct_gap_eV": 2.47, "density_g_per_cm3": 6.34, "volume_Å3_per_atom": 13.94, "magnetic_order": "antiferromagnetic", "kind_of_order_is_decided_in_this_method": true, "net_moment_μB_per_formula_unit": 0.0, "formation_energy_with_spin_orbit_eV_per_atom": -2.523, "band_gap_with_spin_orbit_eV": 2.43, "dimensions_of_bonding": 3, "is_polar": false, "nearest_neighbours_Å": {"Ta–O": 1.85, "Fe–O": 2.08}, "neighbours": {"Fe": "6 O (2 at 2.08, 2 at 2.19 and 2 at 2.27 Å)", "Ta": "5 O (4 at 1.85 to 1.93 and 1 at 2.18 Å) [TaO₅ trigonal bipyramid]", "O1": "2 Ta at 1.89 Å (180° apart)", "O2": "2 Ta at 1.93 and 2.18 Å and 2 Fe at 2.27 Å", "O3": "1 Ta at 1.85 Å and 2 Fe at 2.08 and 2.19 Å"}, "shortest_distances_of_other_pairs_Å": {"Ta–Ta": 3.18, "Fe–Ta": 3.28, "Fe–Fe": 3.43}, "lowest_mixture_of_other_formulas": [{"formula": "FeTa2O6", "space_group": "P4_2/mnm", "share_of_atoms": 0.818, "formation_energy_eV_per_atom": -2.867, "structure_is_from": "the Materials Project"}, {"formula": "Fe3O4", "space_group": "Imma", "share_of_atoms": 0.159, "formation_energy_eV_per_atom": -1.65, "structure_is_from": "the Materials Project"}, {"formula": "Fe", "share_of_atoms": 0.023}], "energy_above_that_mixture_meV_per_atom": 84}, "notes_on_the_results": {"notes": ["Through its 6 O, Fe shares edges with 3 Fe and 2 Ta, and corners with 4 Ta. Through its 5 O, Ta shares edges with 2 Fe and 1 Ta, and corners with 4 Fe and 1 Ta (Ta–O–Ta 180°).", "The lowest calculated mixture of competing phases rests on the fitted energy of Fe, with which that metal's compounds are usually off by 0.1 eV for each of its atoms, and seldom by over 0.3. Alloys and other metal-rich compounds of Fe are left out in r²SCAN+U, and one of them might lower the mixture.", "Occupations of the d shells' natural orbitals, out of 1 for each spin, with U = 2.5 eV on Fe: Fe, majority 1.00 × 3, 0.99 × 2 and minority 0.99, 0.10, 0.08, 0.04, 0.03.", "The electrons with a U may settle in several states, and this is the lowest that a search found in this cell."]}, "run_times": {"relaxation_and_ground_state": ["The learned potential PET-OMat, first guess at the structure, which DFT may not use (11 atoms): 9 s on 4 vCPUs (Intel Xeon).", "r²SCAN+U single point, 14 runs: from 7 s (11 atoms, 64 k-points, light settings) to 33 s (22 atoms, 32 k-points, spin-polarised, light settings) on 4 vCPUs (AMD EPYC), summing to 4.8 min.", "r²SCAN+U single point, 7 runs (spin-polarised): from 12 s (22 atoms, 32 k-points, light settings) to 18 s (11 atoms, 288 k-points) on 16 vCPUs (AMD EPYC), summing to 1.7 min.", "r²SCAN+U search for the lowest filling of the orbitals, 2 runs (spin-polarised, light settings): 20 s (22 atoms, 12 k-points) and 2.1 min (11 atoms, 3×3×3 k-mesh) on 4 vCPUs (AMD EPYC).", "r²SCAN+U relaxation, 2 runs (spin-polarised): 18 s (11 atoms, 64 k-points, 8 steps) and 39 s (22 atoms, 144 k-points, 6 steps) on 16 vCPUs (AMD EPYC).", "r²SCAN+U single point with band energies, 3 runs (22 atoms, spin-polarised): from 13 s (24 k-points, bands at 11 k-points) to 27 s (144 k-points, bands at 89 k-points) on 16 vCPUs (AMD EPYC), summing to 64 s.", "r²SCAN+U+SOC single point with band energies (22 atoms, 24 k-points, bands at 11 k-points): 32 s on 16 vCPUs (AMD EPYC).", "Together these used 98 vCPU-minutes."]}}